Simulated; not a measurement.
{"formula": "CoSc2O4", "space_group": "Fd-3m", "property": "altermagnetism and spin splitting", "method": {"name": "r²SCAN+U (U = 2.3 eV on Co)", "program": "dft", "known_error": "Its classing of a given order agreed with a second analysis for all 137 antiferromagnets in our tests, so it is as sure as the calculated order and structure."}, "notes": ["In the calculated order, spins are opposed in half of the Co–Co pairs at 3.79 Å. The real crystal's pattern can be another.", "The remaining notes are on the crystal's structure and ground state.", "In our tests on oxides, the gap in r²SCAN with a U missed measured ones by 0.5 eV on average, and was about as often too wide as too narrow.", "r²SCAN+U can choose the wrong magnetic order, or give one to a crystal that really has none."], "structure": {"origin_choice": 2, "cell": {"a": 8.747}, "sites": [["Co", "8a", 0.125, 0.125, 0.125], ["Sc", "16d", 0.5, 0.5, 0.5], ["O", "32e", 0.2592, 0.2592, 0.2592]], "relaxed_in": "r²SCAN+U (U = 2.3 eV on Co)", "starting_structure": "a calculated one from the Open Quantum Materials Database"}, "values": {"is_altermagnet": false, "largest_spin_moment_within_a_sphere_μB": 2.56}, "ground_state": {"method": "r²SCAN+U", "program": "dft", "energy_above_hull_meV_per_atom": 35, "magnetic_order": "antiferromagnetic"}, "notes_on_the_results": {"notes": ["It isn't an altermagnet, since a translation takes one spin's atoms to the other's, which makes the two spins' bands the same at every k-point. None of the orders that were searched is one."]}}